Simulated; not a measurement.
{"formula": "TaAl28", "space_group": "I-43m", "property": "optical response and colour of a metal", "method": {"name": "r²SCAN", "program": "dft", "known_error": "In our tests on 21 metals, its reflectance near 633 nm missed the measured one by 4 percentage points in the median, but by 19 to 28 in copper, TiN and AuAl₂, and in an earlier test by 38 in VN."}, "notes": ["The spectrum is that of independent particles, without local fields or spin–orbit coupling. The free electrons' damping isn't calculated, but taken as 0.1 eV. The transitions between bands are smeared by 0.1 eV, and their lifetimes, which would smooth peaks and dips, are left out.", "A reflectance is a flat surface's at normal incidence, and the colour is that of its mirror reflection in daylight. They and ε are means over polarisations. The film is free-standing and has that mean ε, and the sunlight is AM1.5G. The sphere is far smaller than the wavelength, and a value for a range is a mean over photon energy.", "The lowest plasmon is taken as the first energy at which ε₁ rises through zero with an ε₂ under 2, or under 5 if that zero is sharp. The strongest peak of energy loss can lie far higher. Over 8 eV ε₁ often grazes zero, so the plasmon can be many eV wide, and another zero could have counted. Its energy hasn't been tested against measurement."], "structure": {"cell": {"a": 9.796}, "sites": [["Ta", "2a", 0, 0, 0], ["Al", "8c", 0.1701, 0.1701, 0.1701], ["Al", "24g", 0.0927, 0.0927, 0.717], ["Al", "24g", 0.1391, 0.1391, 0.4503]], "relaxed_in": "r²SCAN", "starting_structure": "a calculated one from the Open Quantum Materials Database"}, "values": {"unscreened_plasma_energy_of_free_electrons_eV": 4.79, "lowest_plasmon_eV": 16.23, "interband_onset_eV": null, "reflectance_percent": {"450 nm": 87, "550 nm": 87, "633 nm": 87, "650 nm": 87}, "permittivity_at_633_nm": {"ε1": -52, "ε2": 33}, "interband_ε2": {"0.5 eV": 330, "0.75 eV": 216, "1 eV": 143, "1.25 eV": 99, "1.5 eV": 68, "2 eV": 31, "3 eV": 10, "5 eV": 2.5}, "plasmonic_quality_−ε1/ε2_at_633_nm": 1.6, "colour_CIELAB": {"L*": 95, "a*": 0, "b*": 0, "C*": 0}, "sunlight_absorbed_by_an_opaque_piece_percent": 13, "daylight_through_a_10_nm_film_percent": 7, "absorption_of_a_small_sphere_in_water_um2_per_um3": {"400 to 700 nm": 3.5, "700 to 1350 nm": 0.96}, "mean_interband_ε2_from_800_to_2500_nm": 157}, "ground_state": {"method": "r²SCAN", "program": "dft", "energy_above_hull_meV_per_atom": 98, "magnetic_order": "none"}, "notes_on_the_results": {"notes": ["With the transitions between bands, the lowest plasmon lies at 16.23 eV, where the mean ε₁ rises through zero and ε₂, with the free electrons' part, is 0.06.", "The mean ε₂ of the transitions between bands is already over 1 at 0.3 eV, the lowest energy that is looked at, so no onset is given. A clear window, in which it stays under 1 just above the plasmon, is looked for only where the plasmon lies under 5 eV.", "The absorption of a small sphere of it in water has no strong, clear peak between 0.5 and 5 eV, but rises to 31 μm² per μm³ by 5 eV. The sphere's plasmon needs ε₁ near −3.5 and a small ε₂."]}, "run_times": {"this_property": ["r²SCAN single point with independent-particle optics (29 atoms, 5×5×5 k-mesh, 197 bands, k·p interpolation between the k-points): 66 s on 4 vCPUs (AMD EPYC)."]}}